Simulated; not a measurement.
{"formula": "Cs2H2P2O7", "space_group": "C2/c", "property": "orbital make-up of the electronic states", "method": {"name": "r²SCAN, with Löwdin's projections of the states", "program": "our DFT code", "known_error": "In our tests on 61 crystals, our DFT code and VASP agreed within 0.05 eV on a centre and 1 point on a share nine times in ten, but another choice of orbitals often changes a share by 10 to 60% of itself, and typically moves a centre by 0.1 eV, or by 0.3 for an early metal's d and 0.7 for a metal's p."}, "notes": ["Our DFT code projects the states on free atoms' orbitals, made orthogonal by Löwdin's method, and our own script averages over energy, so counts and shares are approximate.", "A shell's centre is the mean energy of the middle 80% of its filled states, over all its element's atoms, and its marks are the means around their 10% and 90% points. Its count includes its share of the bonds, so a formally empty shell has one too.", "What a shell has below the lowest energy that is counted, as in the 2s bands of N, O and F, is left out, so its count can be short.", "Energies are from the valence-band top, and states are counted down to −12 eV, or −17 for Cs 5p. A shell may have gaps between its marks, so its centre is a mean and needn't be a level. Weight in a distant band can pull a mark far out, and the centre too.", "The shares of the highest filled and the lowest empty state are means over any states that are degenerate with them. Those within 0.3 eV can differ, since a flatter band nearby can outweigh that state.", "The empty d shell of Cs isn't projected on, so the other atoms' shares take in part of that weight.", "These states are calculated without spin–orbit coupling, which would split Cs 5p.", "The remaining notes are on the crystal's structure and ground state.", "The gap in r²SCAN is typically 20 to 30% too narrow, by our tests."], "caution": "Some of these results are doubtful; see the notes after them.", "structure": {"cell": {"a": 8.013, "b": 9.005, "c": 11.486, "beta": 90.51}, "sites": [["Cs", "8f", 0.0052, 0.228, 0.0217], ["H", "8f", 0.1919, 0.1986, 0.7382], ["P", "8f", 0.184, 0.4858, 0.7376], ["O", "4e", 0, 0.439, 0.25], ["O", "8f", 0.1872, 0.3426, 0.8054], ["O", "8f", 0.2054, 0.1012, 0.6933], ["O", "8f", 0.2243, 0.4809, 0.611]], "relaxed_in": "r²SCAN", "starting_structure": "a measured one from the Crystallography Open Database"}, "values": {"filled_shells": {"Cs 5p": {"electrons_per_atom": 6.0, "centre_eV": -5.81, "lower_mark_eV": -6.3, "upper_mark_eV": -4.7}, "H 1s": {"electrons_per_atom": 0.4, "centre_eV": -7.3, "lower_mark_eV": -9.3, "upper_mark_eV": -4.0}, "P 3p": {"electrons_per_atom": 1.1, "centre_eV": -4.96, "lower_mark_eV": -8.8, "upper_mark_eV": -1.9}, "O 2p": {"electrons_per_atom": 5.0, "centre_eV": -2.55, "lower_mark_eV": -6.9, "upper_mark_eV": -0.3}}, "shares_within_0.3_eV_of_the_valence_band_top_percent": {"O 2p": 97, "P 3p": 1, "the rest": 2}, "shares_within_0.3_eV_of_the_conduction_band_bottom_percent": {"H 1s": 3, "O 2p": 2, "the rest": 95}, "shares_of_the_highest_filled_state_percent": {"O 2p": 96, "the rest": 3}, "shares_of_the_lowest_empty_state_percent": {"H 1s": 2, "O 2p": 1, "the rest": 96}}, "ground_state": {"method": "r²SCAN", "program": "our DFT code", "energy_above_hull_meV_per_atom": 0, "magnetic_order": "none"}, "notes_on_the_results": {"notes": ["The highest energy at which Cs 5p holds most of the states is −5.32 eV, with no empty range between that and the next filled states.", "The rest of the states lies in shells that aren't named, such as most elements' outer s, or in no orbital, as between the atoms. At the conduction-band bottom it is so large that the named shells are a poor description. Most metals' empty p shells aren't projected on, so their neighbours' counts and shares take in part of that weight."]}, "run_times": {"this_property": ["Our DFT code, r²SCAN single point with density of states (26 atoms, 75 k-points, 500-point k-mesh for the density of states): 45 s on 16 vCPUs (AMD EPYC)."]}}